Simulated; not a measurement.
{"formula": "TlCdBr2Cl", "space_group": "P4/mmm", "property": "relaxed structure and formation energy", "method": {"name": "r²SCAN+rVV10", "program": "our DFT code"}, "notes": ["A learned potential took the relaxation's first steps, and DFT finished it. No distortion of lower symmetry was looked for, except any that an order of spins or orbitals brings, so the crystal may be unstable against one.", "The values with spin–orbit coupling rest on a further run, with no atom moved. All the others leave it out. In our tests on six compounds, our DFT code and VASP differed by 0.01 eV per atom on average in the coupling's effect on the formation energy.", "The hull is built from a list of measured and predicted phases of these elements, in the same method. Most of those were relaxed by a learned potential and then loosely by DFT, which in a few left the potential's cell as it was.", "Without spin–orbit coupling, which lowers free atoms of Tl, Pb, Bi and Po, the cohesive energy is too high.", "The formation energy is relative to hcp Tl, hcp Cd, solid Br₂ and Cl₂ molecules.", "Our list of phases has no other structure of this formula, so none was compared.", "Without spin–orbit coupling, the gap in r²SCAN+rVV10 of a halide of Tl or Pb is typically about 10% too narrow."], "structure": {"cell": {"a": 5.442, "c": 5.101}, "sites": [["Tl", "1a", 0, 0, 0], ["Cd", "1d", 0.5, 0.5, 0.5], ["Br", "2e", 0, 0.5, 0.5], ["Cl", "1c", 0.5, 0.5, 0]], "relaxed_in": "r²SCAN+rVV10", "before_relaxation": {"source": "a calculated one from the Alexandria database", "space_group": "P4/mmm", "cell": {"a": 5.548, "c": 5.198}, "sites": [["Tl", "1a", 0, 0, 0], ["Cd", "1d", 0.5, 0.5, 0.5], ["Br", "2e", 0, 0.5, 0.5], ["Cl", "1c", 0.5, 0.5, 0]]}}, "values": {"formation_energy_eV_per_atom": -1.069, "energy_above_hull_meV_per_atom": 80, "cohesive_energy_eV_per_atom": 2.66, "band_gap_eV": 1.82, "gap_is_direct": false, "least_direct_gap_eV": 2.62, "density_g_per_cm3": 5.63, "volume_Å3_per_atom": 30.21, "magnetic_order": "none", "formation_energy_with_spin_orbit_eV_per_atom": -1.027, "band_gap_with_spin_orbit_eV": 1.79, "least_direct_gap_with_spin_orbit_eV": 2.46, "dimensions_of_bonding": 3, "is_polar": false, "nearest_neighbours_Å": {"Cd–Cl": 2.55, "Cd–Br": 2.72, "Tl–Br": 3.73}, "neighbours": {"Tl": "8 Br at 3.73 Å [distorted TlBr₈ cube]", "Cd": "2 Cl at 2.55 Å and 4 Br at 2.72 Å [CdCl₂Br₄ octahedron]", "Br": "2 Cd at 2.72 Å (180° apart) and 4 Tl at 3.73 Å", "Cl": "2 Cd at 2.55 Å (180° apart)"}, "shortest_distances_of_other_pairs_Å": {"Tl–Cl": 3.85}, "lowest_mixture_of_other_formulas": [{"formula": "TlCdBr3", "space_group": "Pnma", "share_of_atoms": 0.667, "formation_energy_eV_per_atom": -1.033, "structure_is_from": "the Materials Project"}, {"formula": "TlCdCl3", "space_group": "Pnma", "share_of_atoms": 0.333, "formation_energy_eV_per_atom": -1.38, "structure_is_from": "the Materials Project"}], "energy_above_that_mixture_meV_per_atom": 80}, "notes_on_the_results": {"notes": ["Through its 8 Br, Tl shares faces with 2 Tl, edges with 4 Tl and 8 Cd, and corners with 8 Tl. Through its 4 Br and 2 Cl, Cd shares edges with 8 Tl, and corners with 6 Cd (Cd–Cl/Br–Cd 180°).", "No moments survive from a start with parallel spins.", "The band gap is indirect, from A to Γ. The least direct gap lies at Γ."], "on_the_method": {"known_error": "On compounds with a large volume per atom in our tests, it missed measured formation enthalpies by 0.06 eV per atom and volumes by 1.7% on average. Its competing phases and elements may have used any of our builds. Put on one zero, their energies agreed within 0.13 meV per atom in nine of ten, but about one magnetic run in fifty ended in another state."}}, "run_times": {"relaxation_and_ground_state": ["The learned potential PET-MAD, first guess at the structure, which DFT may not use (5 atoms): 15 s on 4 vCPUs (Intel Xeon).", "Our DFT code, r²SCAN+rVV10 single point, 2 runs (5 atoms): 9 s (36 k-points) and 12 s (54 k-points, spin-polarised) on 4 vCPUs (Intel Xeon).", "Our DFT code, r²SCAN+rVV10 relaxation, 2 runs (5 atoms): 11 s (54 k-points, 5 steps) and 20 s (250 k-points, 3 steps) on 4 vCPUs (Intel Xeon).", "Our DFT code, r²SCAN+rVV10 single point with band energies, 2 runs (5 atoms, 54 k-points): 5 s (bands at 12 k-points) and 8 s (bands at 61 k-points) on 4 vCPUs (Intel Xeon).", "Our DFT code, r²SCAN+rVV10+SOC single point with band energies (5 atoms, 36 k-points, bands at 9 k-points): 14 s on 4 vCPUs (Intel Xeon).", "Together these used 6.3 vCPU-minutes."]}}